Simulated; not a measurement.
{"formula": "Hg2Nb2O7", "space_group": "Fd-3m", "property": "relaxed structure and formation energy", "method": {"name": "r²SCAN", "program": "dft", "known_error": "On oxides and halides in our tests, it missed measured formation enthalpies by 0.07 eV per atom and volumes by 1% on average. Its competing phases and elements may have used one too. Put on one zero, their energies agreed within 0.13 meV per atom in nine of ten, but about one magnetic run in fifty ended in another state."}, "notes": ["The values with spin–orbit coupling rest on a further run, with no atom moved. All the others leave it out.", "The hull is built from a list of measured and predicted phases of these elements, in the same method. Most of those were relaxed by a learned potential and then loosely by DFT, which in a few left the potential's cell as it was.", "In our tests the cohesive energies of 22 transition metals missed by 0.4 eV per atom on average, and a compound carries its elements' errors in proportion.", "A label such as O1 counts that element's sites, in the structure's order.", "The formation energy is relative to solid Hg, bcc Nb and O₂ molecules."], "caution": "Some of these results are doubtful; see the notes after them.", "structure": {"origin_choice": 2, "cell": {"a": 10.483}, "sites": [["Hg", "16c", 0, 0, 0], ["Nb", "16d", 0.5, 0.5, 0.5], ["O", "8a", 0.125, 0.125, 0.125], ["O", "48f", 0.4351, 0.125, 0.125]], "relaxed_in": "r²SCAN", "before_relaxation": {"source": "a calculated one from the Materials Project", "space_group": "Fd-3m", "origin_choice": 2, "cell": {"a": 10.562}, "sites": [["Hg", "16c", 0, 0, 0], ["Nb", "16d", 0.5, 0.5, 0.5], ["O", "8a", 0.125, 0.125, 0.125], ["O", "48f", 0.434, 0.125, 0.125]]}}, "values": {"formation_energy_eV_per_atom": -2.003, "energy_above_hull_meV_per_atom": 0, "cohesive_energy_eV_per_atom": 5.06, "band_gap_eV": 1.04, "gap_is_direct": false, "least_direct_gap_eV": 1.54, "density_g_per_cm3": 8.06, "volume_Å3_per_atom": 13.09, "magnetic_order": "none", "formation_energy_with_spin_orbit_eV_per_atom": -1.995, "band_gap_with_spin_orbit_eV": 0.96, "least_direct_gap_with_spin_orbit_eV": 1.5, "dimensions_of_bonding": 3, "is_polar": false, "nearest_neighbours_Å": {"Nb–O": 1.97, "Hg–O": 2.27}, "neighbours": {"Hg": "8 O (2 at 2.27 and 6 at 2.68 Å, the nearest two 180° apart)", "Nb": "6 O at 1.97 Å [NbO₆ octahedron]", "O1": "4 Hg at 2.27 Å", "O2": "2 Nb at 1.97 Å (140° apart) and 2 Hg at 2.68 Å"}, "shortest_distances_of_other_pairs_Å": {"Hg–Hg": 3.71, "Hg–Nb": 3.71, "Nb–Nb": 3.71}, "lowest_mixture_of_other_formulas": [{"formula": "HgNb2O6", "space_group": "Pbca", "share_of_atoms": 0.818, "formation_energy_eV_per_atom": -2.345, "structure_is_by_analogy": true}, {"formula": "HgO", "space_group": "Pnma", "share_of_atoms": 0.182, "formation_energy_eV_per_atom": -0.403, "structure_is_from": "the Materials Project"}], "energy_above_that_mixture_meV_per_atom": -11}, "measured": ["Measured: band gap 1.8 eV (n-type electrode)."], "notes_on_the_results": {"notes": ["A learned potential took the relaxation's first steps, and DFT finished it. Its relaxation looked for no distortion of lower symmetry, except any that an order of spins or orbitals brings. A separate calculation of its harmonic phonons, in the same method, gave an imaginary mode. That may mean that the crystal would distort at 0 K. These values are for the structure as given.", "Through its 8 O, Hg shares edges with 6 Hg and 6 Nb. Through its 6 O, Nb shares edges with 6 Hg, and corners with 6 Nb (Nb–O–Nb 140°).", "Another structure of this formula, one built by analogy with a form of Cd₂Nb₂O₇, in space group Ima2, lies 2 meV per atom below the crystal, which counts as a tie, and has nearly the same volume.", "The relaxed crystal is itself among the listed phases, one from the Materials Project, and the Materials Project or the COD lists a sample in its space group.", "No moments survive from a start with parallel spins.", "The band gap is indirect, from a point near k = (0.4, 0.4, 0) to Γ. The least direct gap lies at Γ. Here k is in the reciprocal axes of the conventional cell.", "At its size, the gap in r²SCAN is typically 20 to 40% too narrow, by our tests, and can be under half the real one."]}, "run_times": {"relaxation_and_ground_state": ["The learned potential PET-MAD, first guess at the structure, which DFT may not use (22 atoms): 10 s on 4 vCPUs (Intel Xeon).", "r²SCAN single point, 3 runs (22 atoms): from 6 s (3×3×3 k-mesh, spin-polarised) to 9 s (5×5×5 k-mesh) on 4 vCPUs, summing to 23 s.", "r²SCAN relaxation (22 atoms, 3×3×3 k-mesh, 4 steps): 12 s on 4 vCPUs (Intel Xeon).", "r²SCAN single point with band energies, 2 runs (22 atoms, 3×3×3 k-mesh): 9 s (bands at 15 k-points) and 19 s (bands at 21 k-points) on 4 vCPUs (Intel Xeon).", "r²SCAN+SOC single point with band energies (22 atoms, 3×3×3 k-mesh, bands at 7 k-points): 32 s on 4 vCPUs (Intel Xeon Platinum 8175M).", "Together these used 7.0 vCPU-minutes."]}}